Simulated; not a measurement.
{"formula": "Bi2SbTe3", "space_group": "P-3m1", "property": "Mössbauer parameters", "of": {"nucleus": "121Sb"}, "method": {"name": "r²SCAN+rVV10", "program": "dft", "known_error": "These runs use's own PAW data, which differ from the ground state's."}, "notes": ["The parameters are for atoms at rest. Velocities are for the γ ray of 37.13 keV. The coupling is eQVzz, for the ground level's tabulated quadrupole moment Q of −543 mb (Stone, IAEA, INDC(NDS)-0833, 2021).", "Spin–orbit coupling is left out, which can move the gradients at and beside Bi, Sb and Te. In our tests it moved some heavy elements' by next to nothing, and Bi's in Bi₂Se₃ by over half."], "caution": "Some of these results are doubtful; see the notes after them.", "values": {"sites": {"Sb": {"isomer_shift_mm_per_s": -6.2, "quadrupole_coupling_mm_per_s": -0.17, "Vzz_1e21_V_per_m2": 0.39, "asymmetry": 0, "Vzz_axis": "along c"}}}, "structure": {"cell": {"a": 4.38, "c": 24.576}, "sites": [["Bi", "2c", 0, 0, 0.1297], ["Bi", "2d", "1/3", "2/3", 0.4659], ["Sb", "2d", "1/3", "2/3", 0.7086], ["Te", "2c", 0, 0, 0.359], ["Te", "2d", "1/3", "2/3", 0.2132], ["Te", "2d", "1/3", "2/3", 0.9404]], "relaxed_in": "r²SCAN+rVV10", "starting_structure": "a calculated one from the Open Quantum Materials Database"}, "ground_state": {"method": "r²SCAN+rVV10", "program": "dft", "energy_above_hull_meV_per_atom": 56, "magnetic_order": "none"}, "notes_on_the_results": {"notes": ["At Sb, a coarser mesh of k-points changes the quadrupole coupling by 0.02 mm/s.", "By Löwdin's projections in the DFT code, Sb's valence shell holds 1.93 s and 2.76 p electrons, of which the p orbital along the axis of Vzz holds 0.92 electrons, and the two across it 0.92 each on average. These counts move charge from anions to cations, so they compare only between sites with like neighbours, and to about 0.03 electron. In our tests an imbalance of under 0.2 electron followed the gradient poorly. In a few test crystals an s electron was worth about −19 mm/s of shift, and a p electron +1.", "The isomer shift is against InSb, from the density at the nucleus by a straight line that is fitted to the measured shifts of 16 sites. How well it ranks similar crystals hasn't been tested.", "The remaining notes are on the crystal's structure and ground state.", "Another structure of this formula, one from OQMD in space group P-3m1 too but with its atoms arranged differently, lies 49 meV per atom below the crystal.", "The ground state's bands, in r²SCAN+rVV10, touch or overlap only slightly, and that functional can close a real gap.", "Spin–orbit coupling takes the ground state's density of states at the Fermi level from 0.02 to 0.07 per eV per atom."]}, "run_times": {"this_property": ["r²SCAN+rVV10 single point with electric field gradients (12 atoms, 450 k-points): 62 s on 4 vCPUs (Intel Xeon).", "r²SCAN+rVV10 single point with electric field gradients on a coarser k-mesh as a check (12 atoms, 242 k-points): 30 s on 4 vCPUs (Intel Xeon).", "r²SCAN+rVV10 single point (12 atoms, 144 k-points): 49 s on 4 vCPUs (Intel Xeon).", "Together these used 9.4 vCPU-minutes."]}}